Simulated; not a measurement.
{"material": "amorphous Si₉₃H₇ at 2.303 g/cm³", "nominal_atomic_percent": {"H": 7.0, "Si": 93.0}, "how_its_cells_were_made": "Learned potentials (NEPs) cooled 6 melts of about 105 atoms (starting temperature 2000 to 2300 K) at 4.8 to 320 K/ps, at the stated density. Of several coolings of each, the amorphous one of lowest energy was annealed by the learned potential PET-MAD. The amorphous ones were 5 from NEP89 and 1 from the NEP fitted to PBEsol. VASP, in r²SCAN+rVV10 without spin, then relaxed each glass's atoms at 0 K. Springs hindered gas molecules from forming while it was hot. The density is an input. So fast a quench leaves far more dangling bonds than a real film has, and the composition may really crystallise or unmix.", "cell": "Number 2 of 6. One cell's values scatter about the glass's.", "atoms_in_the_cell": {"H": 6, "Si": 96}, "structure": {"method": "A learned potential's quench, last relaxed in r²SCAN+rVV10 by our DFT code.", "cubic_cell_side_angstrom": 12.49, "positions_angstrom": {"H": [[9.27, 12.15, 11.16], [11.9, 7.77, 12.33], [0.04, 11.32, 12.15], [11.75, 0.86, 11.83], [11.28, 10.92, 1.62], [9.94, 1.7, 11.07]], "Si": [[11.42, 1.41, 0.68], [9.5, 4.68, 10.42], [4.15, 2.99, 7.49], [3.26, 11.81, 12.08], [5.17, 4.15, 10.86], [7.79, 3.72, 4.02], [0.44, 4.51, 11.61], [4.42, 3.51, 5.2], [8.19, 8.34, 0.49], [7.61, 1.11, 6.87], [10.21, 9.01, 3.32], [6.77, 5.18, 7.46], [8.62, 5.8, 8.67], [9.85, 4.64, 7.03], [11.15, 10.85, 8.79], [10.62, 1.48, 6.16], [7.28, 11.89, 2.43], [6.19, 8.73, 3.45], [3.51, 2.61, 11.48], [9.82, 9.11, 7.9], [1.52, 2.81, 10.35], [8.39, 7.97, 9.34], [9.22, 11.1, 10.09], [2.41, 3.46, 1.91], [9.25, 2.31, 0.85], [2.56, 4.2, 8.75], [7.59, 1.75, 9.15], [9.69, 2.46, 9.82], [9.47, 8.98, 11.13], [4.17, 5.83, 4.93], [2.31, 8.5, 3.48], [4.31, 0.67, 10.49], [8.37, 9.56, 6.11], [8.95, 11.97, 5.71], [1.9, 6.62, 4.87], [5.72, 2.33, 1.52], [3.97, 0.79, 8.17], [0.19, 3.32, 1.17], [11.37, 1.77, 8.4], [11.97, 3.69, 7.19], [11.65, 3.67, 3.26], [4.06, 9.63, 0.32], [1.87, 0.01, 7.55], [0.98, 9.34, 10.21], [8.7, 4.5, 0.13], [4.77, 10.84, 5.87], [0.45, 0.58, 5.73], [0.9, 12.14, 3.63], [2.23, 6.08, 11.6], [2.98, 0.72, 3.25], [10.54, 6.26, 5.57], [9.22, 6.38, 1.46], [11.61, 8.01, 10.88], [8.94, 7.64, 4.7], [2.34, 8.78, 8.31], [2.49, 2.82, 4.18], [6.2, 8.71, 9.84], [7.95, 3.47, 6.28], [5.87, 12.11, 7.48], [4.23, 9.72, 2.69], [0.3, 2.85, 5.14], [5.13, 6.28, 0.96], [6.15, 8.95, 5.78], [5.91, 8.23, 12.19], [8.1, 9.68, 2.38], [11.59, 5.74, 10.19], [11.52, 9.73, 5.14], [1.23, 10.1, 4.66], [1.13, 7.24, 7.06], [2.52, 10.45, 6.63], [6.02, 3.48, 8.82], [11.34, 12.22, 2.36], [5.32, 6.91, 6.7], [12.15, 5.85, 3.98], [5.97, 2.26, 3.89], [11.47, 8.0, 6.72], [6.57, 0.41, 10.83], [2.12, 8.4, 12.06], [7.34, 0.88, 0.58], [11.13, 11.59, 6.58], [3.79, 5.76, 9.97], [2.86, 5.71, 1.28], [4.92, 11.82, 3.66], [0.67, 0.7, 9.49], [11.42, 7.26, 2.24], [9.52, 2.57, 3.15], [1.09, 11.49, 11.1], [5.68, 6.53, 3.18], [0.58, 5.37, 8.3], [6.32, 4.35, 0.35], [1.26, 7.6, 1.61], [7.9, 5.97, 3.43], [9.26, 0.26, 3.52], [6.88, 11.0, 9.45], [4.38, 7.66, 8.73], [3.61, 1.33, 1.04]]}}, "density": {"method": "It's an input.", "g_per_cm3": 2.3}, "pressure": {"method": "The static pressure at that density, in r²SCAN+rVV10 by our DFT code.", "known_error": "It was within 1.5 GPa of VASP's in 19 films. It depends on the quench, and isn't a prediction of a deposited film's stress.", "gpa": 0.8}, "thermal_conductivity": {"method": "Calculated by the harmonic theory of Allen and Feldman, in r²SCAN+rVV10 without spin, by our plane-wave PAW DFT code. That relaxed the cell's atoms again at its volume, to 0.003 eV/Å, and found its force constants by perturbation theory, at 500 eV and the k-point (¼, ¼, ¼). They were interpolated to 4×4×4 wavevectors. The long-ranged forces of the Born charges are left out in this cell, where the filled and empty levels at that k-point, which may be a defect's, lie within 0.5 eV, and the levels there are smeared by 0.05 eV. A mode's diffusivity sums its couplings to the others by the heat flux, and we gave that sum's delta function a Gaussian's standard deviation of 1.1 meV, which is four spacings of the lower half of the modes. The modes have Bose–Einstein statistics, and the structure is frozen at every temperature. Anharmonicity, the long free paths of sound waves, any electrons' heat and a film's interfaces are left out.", "known_error": "It failed its check, and can read far too low. For 17 films of silicon nitride, silicon and carbon at room temperature, it gave a median 0.7 of the measured value, and 0.4 to 1.0 for eight in ten. It told them apart no better than one constant does. Hydrogenated silicon came out at a third of the measured value, and a bulk diamond-like carbon at under a tenth. Three carbon films read 0.8 to 1.5 at room temperature, and 0.4 to 0.9 at 100 K.", "cautions": ["Some of these results are doubtful; see the notes after them."], "at_300_k_w_per_m_k": 0.727, "along_x_y_and_z_at_300_k_w_per_m_k": [0.767, 0.735, 0.679], "by_temperature_w_per_m_k": {"100 K": 0.439, "150 K": 0.575, "200 K": 0.653, "250 K": 0.698, "300 K": 0.727, "400 K": 0.758, "500 K": 0.774, "600 K": 0.783}, "notes_on_the_results": {"cautions": ["In this cell, halving or doubling the Gaussian changes the value at 100 K by 14%."]}}, "run_times": ["r²SCAN+rVV10 relaxation, perturbation theory and Allen–Feldman sums in our DFT code (102 atoms): 1,250 s on 16 vCPUs (AMD EPYC)."]}